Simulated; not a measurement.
{"formula": "EuZn2Ge2", "space_group": "I4/mmm", "property": "Mössbauer parameters", "of": {"nucleus": "151Eu"}, "method": {"name": "r²SCAN", "program": "dft", "known_error": "In our tests its isomer shifts missed 26 measured ones by 1.3 mm/s on average, of a range of 14."}, "notes": ["The parameters are for atoms at rest. Velocities are for the γ ray of 21.54 keV. The coupling is eQVzz, for the ground level's tabulated quadrupole moment Q of +903 mb (Stone, IAEA, INDC(NDS)-0833, 2021).", "The isomer shift is against EuF₃, from the density at the nucleus by a straight line that is fitted to the measured shifts of 26 sites. It spreads the shifts of Eu(II) about half as widely again as they are measured. For Eu(III) it has held only in oxides and a fluoride. Beside Cl and Br, r²SCAN left that ion partly divalent, and its shift 4 mm/s too low. We haven't compared this nucleus's calculated couplings with measured ones.", "Spin–orbit coupling is left out, which can move the gradients at and beside Eu. In our tests it moved some heavy elements' by next to nothing, and Bi's in Bi₂Se₃ by over half.", "The gradients are those of the magnetic state, whose order, uneven filling of the orbitals or slight distortion can give a site a gradient or an asymmetry that the structure's symmetry forbids.", "In a metal, Eu that is really trivalent or of intermediate valence can come out too nearly divalent, with a shift that is several mm/s too low.", "The remaining notes are on the crystal's structure and ground state.", "A real form can lie above another if it is made at high pressure or temperature. DFT can also misrank two forms, as r²SCAN puts rutile above anatase, and hcp Co above bcc.", "r²SCAN puts Eu's filled 4f levels too high, which narrows the gap of a compound of divalent Eu or closes it, and its volume can be 5% too small.", "r²SCAN can choose the wrong magnetic order in a metal."], "caution": "The crystal's structure or ground state is in some doubt; see the notes after the results.", "structure": {"cell": {"a": 4.302, "c": 10.554}, "sites": [["Eu", "2a", 0, 0, 0], ["Zn", "4d", 0, 0.5, 0.25], ["Ge", "4e", 0, 0, 0.3812]], "relaxed_in": "r²SCAN", "starting_structure": "a calculated one from the Materials Project"}, "values": {"sites": {"Eu": {"isomer_shift_mm_per_s": -11.2, "quadrupole_coupling_mm_per_s": 5.25, "Vzz_1e21_V_per_m2": 4.18, "asymmetry": 0, "Vzz_axis": "along c"}}}, "ground_state": {"method": "r²SCAN", "program": "dft", "energy_above_hull_meV_per_atom": 6, "magnetic_order": "ferromagnetic"}, "notes_on_the_results": {"notes": ["No hyperfine field is given, since in our tests at Eu and Gd its contact part was 3 to 8 times the whole measured field.", "The remaining notes are on the crystal's structure and ground state.", "The crystal lies 6 meV per atom above another structure of this formula, one from the Materials Project in space group P4/nmm."]}, "run_times": {"this_property": ["r²SCAN single point with electric field gradients (5 atoms, 4,000 k-points, spin-polarised): 61 s on 16 vCPUs (AMD EPYC).", "r²SCAN single point with electric field gradients (5 atoms, 1,944 k-points, spin-polarised): 75 s on 4 vCPUs (AMD EPYC).", "Together these used 21 vCPU-minutes."]}}